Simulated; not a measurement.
{"formula": "ZrNi2Ga4", "space_group": "Pnma", "property": "electric field gradients and quadrupole couplings", "method": {"name": "r²SCAN", "program": "our DFT code", "known_error": "In our tests on 74 crystals, 83 quadrupole couplings of various elements lay typically 10% from the measured ones, and within 25% four times in five, though small ones can be far off."}, "notes": ["The gradients are for atoms at rest. Vzz is the tensor's principal value of largest size. A coupling is the size of eQVzz/h, for the isotope's tabulated quadrupole moment Q (Stone, IAEA, INDC(NDS)-0833, 2021). A site's number counts its element's sites in the structure's order."], "caution": "Some of these results are doubtful; see the notes after them.", "structure": {"cell": {"a": 16.291, "b": 4.022, "c": 6.263}, "sites": [["Zr", "4c", 0.1404, 0.25, 0.0058], ["Ni", "4c", 0.2155, 0.25, 0.5244], ["Ni", "4c", 0.4632, 0.25, 0.7442], ["Ga", "4c", 0.0695, 0.25, 0.4875], ["Ga", "4c", 0.3058, 0.25, 0.2245], ["Ga", "4c", 0.316, 0.25, 0.8127], ["Ga", "4c", 0.4667, 0.25, 0.353]], "relaxed_in": "r²SCAN", "starting_structure": "a calculated one from the Alexandria database"}, "values": {"sites": {"Zr": {"Vzz_1e21_V_per_m2": 3.44, "asymmetry": 0.51, "isotope": "91Zr", "quadrupole_coupling_size_MHz": 14.6, "highest_NQR_line_MHz": 4.19}, "Ni1": {"Vzz_1e21_V_per_m2": 1.32, "asymmetry": 0.14, "isotope": "61Ni", "quadrupole_coupling_size_MHz": 5.16, "highest_NQR_line_MHz": 2.59}, "Ni2": {"Vzz_1e21_V_per_m2": 1.14, "asymmetry": 0.51, "isotope": "61Ni", "quadrupole_coupling_size_MHz": 4.45, "highest_NQR_line_MHz": 2.32}, "Ga1": {"Vzz_1e21_V_per_m2": -5.64, "asymmetry": 0.72, "Vzz_axis": "at 29° to its shortest bond (to Ni)", "isotope": "69Ga", "quadrupole_coupling_size_MHz": 23.3, "highest_NQR_line_MHz": 12.6}, "Ga2": {"Vzz_1e21_V_per_m2": 6.43, "asymmetry": 0.06, "Vzz_axis": "at 38° to its shortest bond (to Ni)", "isotope": "69Ga", "quadrupole_coupling_size_MHz": 26.6, "highest_NQR_line_MHz": 13.3}, "Ga3": {"Vzz_1e21_V_per_m2": -3.16, "asymmetry": 0.83, "Vzz_axis": "at 43° to its shortest bond (to Ni)", "isotope": "69Ga", "quadrupole_coupling_size_MHz": 13.1, "highest_NQR_line_MHz": 7.24}, "Ga4": {"Vzz_1e21_V_per_m2": 8.35, "asymmetry": 0.23, "Vzz_axis": "at 87° to its shortest bond (to Ni)", "isotope": "69Ga", "quadrupole_coupling_size_MHz": 34.5, "highest_NQR_line_MHz": 17.4}}}, "ground_state": {"method": "r²SCAN", "program": "our DFT code", "energy_above_hull_meV_per_atom": 34, "magnetic_order": "none"}, "notes_on_the_results": {"notes": ["By Löwdin's projections, Ga1's p orbital along the axis of Vzz holds 0.79 electrons, and the two across it 0.69 each on average; Ga2's p orbital along the axis of Vzz holds 0.70 electrons, and the two across it 0.83 each on average; Ga4's p orbital along the axis of Vzz holds 0.65 electrons, and the two across it 0.83 each on average. These counts move charge from anions to cations, so they compare only between sites with like neighbours, and to about 0.03 electron. In our tests an imbalance of under 0.2 electron followed the gradient poorly.", "The gradient at Ni1 and Ni2 is less sure than the known error says. In our repeats of gradients over 0.3 × 10²¹ V/m² that passed our other checks, our DFT code's and VASP's sizes differed by over a quarter at 17 of 48 sites of Ni and 12 of 44 of Ir, against 4% of all others.", "At Zr, Ni1 and Ni2, a coarser mesh of k-points may change the gradient by up to a quarter, or by 0.04 × 10²¹ V/m² where it is small.", "Where the asymmetry is near 1, Vzz's sign and axis say little."]}, "run_times": {"this_property": ["Our DFT code, r²SCAN single point with electric field gradients, 2 runs (28 atoms): 67 s (140 k-points) and 1.8 min (264 k-points) on 16 vCPUs (Intel Xeon).", "Our DFT code, r²SCAN single point (28 atoms, 216 k-points): 43 s on 16 vCPUs (AMD EPYC).", "Together these used 58 vCPU-minutes."]}}